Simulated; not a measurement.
{"formula": "ThOSe", "space_group": "P4/nmm", "property": "point defect", "of": {"defect": "interstitial H"}, "method": {"name": "HSE06 supercell at one k-point, with the atoms held where r²SCAN left them after a search in PBEsol, and corrected for its size", "program": "VASP 6.6.1, with our DFT code for the band gap and the permittivities, and pydefect 0.10.1 for the correction", "known_error": "Hydrogen's levels were 0.09 eV from measured ones on average in eight semiconductors."}, "notes": ["Charges from +1 to −1 were calculated, in a supercell of 48 atoms whose images lie 10.7 Å apart. There, at one mean-value k-point, away from Γ, VASP relaxed eleven defect structures with PBEsol, and then, with r²SCAN, the best at each charge that the defect held. A relaxation stops, often at its first step in the second functional, once it is predicted to gain under 4 meV more in the first or 8 meV in the second, and that gain is counted. One that runs out of steps may have up to 50 meV left. The size correction (after Kumagai and Oba) uses a static permittivity of 22 to 26 by axis.", "Only its likeliest places were calculated, so a lower one may have been missed. Only the nearest neighbours are listed, so longer bonds may be left out.", "The remaining notes are on the crystal's structure and ground state.", "The gap in r²SCAN is typically 20 to 30% too narrow, by our tests.", "With spin–orbit coupling a gap in r²SCAN is usually too narrow, so it needn't be nearer the real one than the gap without."], "caution": "Some of these results are doubtful; see the notes after them.", "structure": {"origin_choice": 2, "cell": {"a": 4.038, "c": 7.071}, "sites": [["Th", "2c", 0.25, 0.25, 0.1876], ["O", "2a", 0.75, 0.25, 0], ["Se", "2c", 0.25, 0.25, 0.6384]], "relaxed_in": "r²SCAN", "starting_structure": "a measured one from the Crystallography Open Database"}, "values": {"host_band_gap_eV": 1.61, "stable_charges": [1, -1], "transition_levels": [{"charges": "+1/-1", "above_valence_band_eV": 1.31, "below_conduction_band_eV": 0.3}]}, "ground_state": {"method": "r²SCAN", "program": "our DFT code", "energy_above_hull_meV_per_atom": 0, "magnetic_order": "none"}, "notes_on_the_results": {"notes": ["VASP then ran HSE06 on three of the defect's structures and on the perfect cell, with the atoms held. Those are the states that were stable in r²SCAN or might become so, and the hybrid hasn't tested any other charge. The valence-band top is the perfect cell's highest level, moved by r²SCAN's step from its k-point to the true top, and the gap of 1.6 eV is HSE06's by our DFT code. These values leave out spin–orbit coupling, which narrows the ground state's gap by 0.20 eV.", "As the Fermi level rises through the gap, the defect's charge goes from +1 to −1. (+1/−1) lies 1.31 eV above the valence-band top and 0.30 eV below the conduction-band bottom. It takes more than one electron at once (negative U), and there the charge 0 lies 0.29 eV higher by a hydrogen-like estimate.", "Counting from the valence-band top, the study from r²SCAN's energies, in the same gap, has (+1/−1) at 1.22 eV.", "At a charge of +1, it has 1 Se at 1.54 Å. At a charge of −1, it has 2 Th at 2.10 to 2.14 Å, 2 Se at 2.29 Å and 1 O at 2.35 Å.", "Much of the conduction-band bottom lies on Th, whose 5f levels r²SCAN misplaces, so the defect's levels are less sure than usual."]}, "run_times": {"this_property": ["Our DFT code, r²SCAN single point (6 atoms, 72 k-points): 6 s on 4 vCPUs (AMD EPYC).", "Our DFT code, HSE06 single point (6 atoms, 128 k-points): 35 s on 16 vCPUs (AMD EPYC).", "Our DFT code, r²SCAN single point with band energies (6 atoms, 144 k-points, bands at 4 k-points): 7 s on 4 vCPUs (AMD EPYC).", "Our DFT code, r²SCAN DFPT Γ-point phonons, permittivity and Born charges with their ground state (6 atoms, 192 k-points, further k-points of its own for the field's response): 34 s on 16 vCPUs (AMD EPYC).", "pydefect, finite-size charge corrections, 13 runs: 2 to 3 s each on 4 vCPUs, summing to 31 s.", "Its runs, timed or not, include those on the perfect crystal, and the semilocal search for the defect's structures."]}}